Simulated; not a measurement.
{"material": "amorphous Si₅₉Al₂₂B₁₉ oxynitride with 49% N", "family": "silicate glasses and oxynitrides", "design": {"base": "Si", "second": "Al", "second_percent": 22, "third": "B", "third_percent": 19, "fourth": null, "fourth_percent": 0, "nitrogen": 49}, "nominal_atomic_percent": {"Al": 9.01, "B": 7.78, "N": 28.93, "O": 30.11, "Si": 24.16}, "method": "One cell of this glass, which learned potentials quenched from the melt and DFT then relaxed. One cell's values scatter about the glass's. Springs kept the hot anions from pairing. So fast a quench leaves more disorder than a real glass has, and the composition may really crystallise or unmix. VASP then calculated the cells in r²SCAN+rVV10 at one k-point, without spin. A cell counts as relaxed if no force is over 0.15 eV/Å. A learned potential proposes how the ions follow a strain or a field, and directions in which it slides are pinned. That can leave one cell's modulus a fifth too high. The moduli are Voigt's averages, an upper bound. Neighbours are counted within 1.32 times the cation's usual distance to its three nearest anions, and their means are over the cations. The mean bond length averages each kind of bond's median. The formation energy is from the elements' crystals and molecules, whose runs had their own cutoff and k-meshes, with no correction. The electrons' responses are plain r²SCAN's. The spectrum is of independent electrons on a finer mesh, with the empty bands raised by HSE06's shift. Tauc's line is fitted where α is 30,000 to 200,000 per cm, and no gap is given where it ends well below the cells' lowest transitions. The index is at 633 nm, from ε∞ in a finite field, with that spectrum's dispersion.", "check_against_measurements": {"summary": "Against measurements on dense films and bulk glasses of oxides and oxynitrides, this method's mean error, and its root-mean-square error in a change, were: density 1% low and 5% (45 cases); Young's modulus 18% low and 21% (29 cases); index 1% high and 3% (34 cases); dielectric constant κ 3% low and 37% (76 cases); Tauc gap 13% low and 23% (31 cases, and 1 with no value). Over amorphous materials of all sorts, they were 1% high and 2% for 50 bond lengths, and 1% high and 13% for 53 coordination numbers. No formation energy or thermal conductivity was compared.", "properties": {"density": {"bar": "met", "least_change_taken_as_resolved": "12%"}, "Young's modulus": {"bar": "missed, with an error in a change of 21% (23% among films), against a bar of 11% and 64% for predicting no change", "least_change_taken_as_resolved": "26%"}, "refractive index": {"bar": "missed, with an error in a change of 4.1% among films, against a bar of 3.5% and 19% for predicting no change", "least_change_taken_as_resolved": "7%"}, "dielectric constant κ": {"bar": "missed, with an error in a change of 37% (45% among films), against a bar of 15% and 90% for predicting no change", "least_change_taken_as_resolved": "57%"}, "Tauc gap": {"bar": "missed, with an error in a change of 23%, against a bar of 9% and 39% for predicting no change", "least_change_taken_as_resolved": "26%"}, "mean bond length": {"bar": "missed, with an error in a change of 2.7% among films, against a bar of 2% and 22% for predicting no change", "least_change_taken_as_resolved": "4%"}, "mean coordination number": {"bar": "missed, with an error in a change of 13% (15% among films), against a bar of 10% and 69% for predicting no change", "least_change_taken_as_resolved": "17%"}}}, "caution": "Some of these results are doubtful; see the notes after them.", "atoms_in_the_cell": {"Al": 9, "B": 8, "N": 29, "O": 30, "Si": 24}, "density_g_per_cm3": 2.757, "youngs_modulus_gpa": 161.113, "mean_coordination": 3.854, "mean_bond_length_angstrom": 1.686, "formation_energy_ev_per_atom": -1.95, "bulk_modulus_gpa": 109.854, "shear_modulus_gpa": 64.159, "failures": [], "structure_from_the_learned_potential": {"cubic_cell_side_angstrom": 10.449, "positions_angstrom": {"Al": [[4.497, 9.198, 9.031], [7.62, 9.05, 8.036], [0.52, 7.224, 4.157], [5.474, 2.598, 0.945], [5.974, 9.052, 3.989], [9.756, 7.117, 6.917], [6.501, 3.275, 3.729], [1.437, 8.046, 9.379], [0.361, 2.111, 1.248]], "B": [[4.36, 9.8, 6.342], [9.518, 2.556, 3.594], [3.3, 9.793, 4.177], [7.465, 3.584, 9.394], [8.119, 6.149, 8.853], [2.496, 3.092, 4.946], [4.474, 1.397, 7.819], [4.696, 1.77, 5.345]], "N": [[2.224, 10.259, 3.617], [1.45, 2.021, 5.16], [9.325, 7.965, 3.923], [2.835, 9.468, 6.824], [9.936, 3.92, 3.887], [5.329, 8.998, 7.316], [2.179, 7.302, 4.975], [3.776, 0.553, 8.921], [0.134, 3.728, 6.671], [9.078, 5.758, 7.897], [3.493, 6.788, 7.404], [6.48, 7.073, 3.653], [7.849, 0.296, 8.783], [10.415, 1.646, 2.952], [1.739, 6.187, 9.747], [5.305, 8.867, 2.271], [7.233, 5.098, 9.503], [8.314, 3.108, 8.302], [3.76, 2.856, 0.119], [5.791, 1.743, 4.453], [4.547, 0.873, 6.524], [1.699, 0.944, 0.521], [7.502, 9.928, 4.429], [8.129, 7.613, 9.218], [2.103, 4.495, 4.715], [4.423, 9.395, 4.872], [6.999, 2.586, 10.319], [9.618, 1.158, 0.16], [8.752, 8.616, 6.607]], "O": [[4.514, 5.616, 5.04], [5.563, 7.133, 8.93], [8.162, 2.228, 3.869], [4.853, 2.701, 8.068], [4.438, 5.107, 9.441], [0.747, 6.142, 2.819], [10.435, 8.786, 0.049], [10.356, 6.089, 5.492], [5.804, 9.344, 10.105], [4.665, 0.818, 1.098], [7.618, 1.403, 6.332], [0.302, 4.126, 1.266], [0.108, 4.021, 9.299], [10.248, 10.268, 4.905], [1.904, 1.704, 7.717], [9.819, 6.29, 0.305], [3.051, 8.532, 9.704], [3.741, 6.505, 2.887], [3.799, 2.79, 5.076], [8.606, 5.656, 2.523], [6.929, 4.58, 4.775], [5.783, 3.617, 2.249], [9.964, 1.224, 7.232], [1.054, 9.965, 8.799], [8.181, 7.991, 1.505], [6.293, 6.581, 6.447], [7.18, 0.336, 1.203], [0.978, 7.641, 7.546], [5.616, 6.385, 1.024], [2.692, 4.196, 8.208]], "Si": [[8.954, 9.226, 5.027], [10.098, 4.995, 2.594], [0.411, 4.534, 5.204], [3.09, 5.954, 4.352], [9.053, 7.734, 0.166], [7.901, 1.073, 10.339], [5.143, 7.175, 2.359], [0.912, 0.739, 4.086], [5.769, 9.954, 1.104], [9.597, 4.173, 7.962], [8.186, 7.181, 2.946], [2.946, 5.751, 8.649], [3.902, 3.528, 9.07], [5.166, 7.309, 7.357], [0.724, 2.138, 6.682], [6.102, 5.904, 4.971], [5.834, 5.935, 9.967], [2.333, 0.156, 7.956], [0.397, 0.057, 10.24], [2.344, 7.839, 6.576], [0.485, 5.2, 10.311], [7.274, 1.077, 4.814], [8.424, 1.483, 7.707], [3.322, 1.213, 0.102]]}}, "structure_relaxed_by_dft": {"cubic_cell_side_angstrom": 10.441, "positions_angstrom": {"Al": [[4.495, 9.185, 9.033], [7.611, 9.043, 8.027], [0.533, 7.227, 4.148], [5.46, 2.608, 0.955], [5.966, 9.044, 3.984], [9.748, 7.115, 6.916], [6.513, 3.275, 3.73], [1.439, 8.047, 9.385], [0.373, 2.11, 1.238]], "B": [[4.359, 9.8, 6.334], [9.532, 2.551, 3.596], [3.299, 9.783, 4.162], [7.446, 3.578, 9.38], [8.104, 6.141, 8.838], [2.499, 3.087, 4.941], [4.488, 1.403, 7.81], [4.706, 1.771, 5.336]], "N": [[2.221, 10.238, 3.586], [1.447, 2.017, 5.15], [9.322, 7.954, 3.916], [2.833, 9.465, 6.823], [9.939, 3.918, 3.881], [5.327, 8.991, 7.317], [2.186, 7.299, 4.976], [3.781, 0.559, 8.915], [0.138, 3.727, 6.665], [9.065, 5.753, 7.886], [3.493, 6.783, 7.4], [6.476, 7.07, 3.655], [7.833, 0.298, 8.778], [10.42, 1.642, 2.941], [1.74, 6.189, 9.75], [5.294, 8.859, 2.27], [7.22, 5.093, 9.489], [8.294, 3.101, 8.288], [3.744, 2.852, 0.12], [5.793, 1.737, 4.434], [4.553, 0.881, 6.517], [1.697, 0.937, 0.517], [7.499, 9.91, 4.402], [8.117, 7.607, 9.209], [2.105, 4.493, 4.719], [4.421, 9.387, 4.867], [6.977, 2.582, 10.31], [9.607, 1.164, 0.156], [8.739, 8.607, 6.594]], "O": [[4.516, 5.605, 5.029], [5.555, 7.129, 8.932], [8.169, 2.227, 3.871], [4.856, 2.712, 8.065], [4.431, 5.102, 9.445], [0.755, 6.133, 2.818], [10.418, 8.782, 0.057], [10.354, 6.095, 5.489], [5.801, 9.345, 10.1], [4.666, 0.822, 1.104], [7.613, 1.37, 6.316], [0.295, 4.118, 1.259], [0.097, 4.018, 9.291], [10.244, 10.258, 4.9], [1.897, 1.705, 7.725], [9.809, 6.285, 0.31], [3.054, 8.53, 9.715], [3.734, 6.501, 2.885], [3.803, 2.786, 5.06], [8.594, 5.648, 2.511], [6.936, 4.574, 4.786], [5.778, 3.636, 2.256], [9.954, 1.228, 7.228], [1.058, 9.95, 8.8], [8.17, 7.985, 1.505], [6.289, 6.57, 6.449], [7.18, 0.335, 1.213], [0.976, 7.636, 7.549], [5.602, 6.385, 1.027], [2.686, 4.201, 8.197]], "Si": [[8.946, 9.216, 5.018], [10.089, 4.994, 2.588], [0.411, 4.536, 5.201], [3.084, 5.946, 4.352], [9.038, 7.727, 0.163], [7.889, 1.077, 10.333], [5.134, 7.171, 2.36], [0.919, 0.73, 4.071], [5.769, 9.947, 1.11], [9.579, 4.166, 7.951], [8.18, 7.175, 2.945], [2.939, 5.755, 8.645], [3.889, 3.527, 9.065], [5.163, 7.303, 7.356], [0.726, 2.135, 6.676], [6.103, 5.9, 4.971], [5.829, 5.928, 9.965], [2.337, 0.161, 7.957], [0.388, 0.059, 10.233], [2.345, 7.837, 6.576], [0.483, 5.197, 10.302], [7.275, 1.065, 4.792], [8.408, 1.478, 7.696], [3.321, 1.207, 0.105]]}}, "notes_on_the_results": {"known_limit": "Over the 6 cells of amorphous Si₅₉Al₂₂B₁₉ oxynitride with 49% N, 4 of the 47 B atoms have only two neighbours. The learned potential's fast quench often leaves such atoms, so boron's coordination here, and the properties that depend on it, needn't be a real glass's."}, "run_times": ["melt and quench on the learned potential PET-MAD-S 1.6 (with VASP's single points, to correct its pressure), 5 runs (98 to 100 atoms): 6,607 to 6,892 s each on 4 vCPUs (AMD EPYC).", "r²SCAN+rVV10 relaxation in VASP, 6 runs (98 to 100 atoms): 217 to 472 s each on 16 vCPUs (AMD EPYC, Intel Xeon).", "r²SCAN response to a field in VASP, 4 runs (98 to 100 atoms): 472 to 958 s each on 16 vCPUs (AMD EPYC, Intel Xeon).", "r²SCAN+rVV10 force constants in VASP, 4 runs (98 to 100 atoms): 430 to 748 s each on 16 vCPUs (AMD EPYC).", "r²SCAN+rVV10 elastic constants in VASP, 6 runs (98 to 100 atoms): 584 to 2,668 s each on 16 vCPUs (AMD EPYC, Intel Xeon).", "HSE06 levels in VASP, 4 runs (98 to 100 atoms): 116 to 125 s each on 16 vCPUs (AMD EPYC).", "r²SCAN optical spectrum in VASP, 4 runs (98 to 100 atoms): 419 to 848 s each on 16 vCPUs (AMD EPYC, Intel Xeon).", "melt and quench on the learned potential PET-MAD-S 1.6 (100 atoms): 4,388 s on 4 vCPUs (Intel Xeon)."]}